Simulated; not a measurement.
{"formula": "BaFeN2", "space_group": "Cmce", "property": "surface energy and band edges", "of": {"face": "(0 1 0)", "termination": "Fe, with 2 N at 0.61 Å beneath it as cut"}, "method": {"name": "r²SCAN on a slab, with HSE06 for the band edges that are marked so", "program": "dft", "known_error": "Magnets with a gap are untested, and on ten faces of other crystals ionisation energies were on average 0.8 eV too low in r²SCAN and 0.4 eV off in HSE06, and up to 1.7 and 1.1 too low."}, "notes": ["The slab was started in the crystal's magnetic order, and no other was tried at the face.", "The band edges given are the crystal's own.", "The surface stress is rough: in our test on one face of a metal, it went from 0.8 to 1.9 N/m with the mesh and the thickness.", "The moments are sizes, for each element's outermost atoms, however deep those lie. Each is within a sphere whose radius is about 0.4 of its atom's shortest bond, so a change in that bond at the face changes the value by that alone.", "The cut breaks 9.0 Fe–N (1.82 to 1.88 Å) and 4.5 Fe–Fe (2.38 Å) bonds per nm², for the two new faces together.", "The slab's atoms weren't shaken in DFT, so any distortion that orders the orbitals at the face may have been missed. In our tests with a U on six faces whose ions have a choice of orbitals, shaking lowered two surface energies, by 12 and 23%.", "The slab is bare and stoichiometric. A learned potential (PET-OMat) chose its cut and starting positions, from which r²SCAN relaxed it, with its middle held. A reconstruction may have been missed.", "The remaining notes are on the crystal's structure and ground state.", "r²SCAN can choose the wrong magnetic order, or give one to a crystal that really has none."], "caution": "Some of these results are doubtful; see the notes after them.", "values": {"surface_energy_J_per_m2": 0.77, "ionisation_energy_eV": 4.06, "electron_affinity_eV": 3.57, "ionisation_energy_hse06_eV": 4.34, "electron_affinity_hse06_eV": 2.89, "work_function_eV": 3.93, "gap_at_face_eV": 0.0, "tensile_surface_stress_averaged_over_directions_N_per_m": -0.3, "outer_atoms_move_out_from_slab_middle_A": {"Fe": -0.31}, "moment_within_spheres_of_topmost_atoms_μB": {"Fe": 1.14}, "their_moment_within_spheres_in_the_crystal_μB": {"Fe": {"least": 0.82, "greatest": 2.51}}}, "structure": {"cell": {"a": 5.784, "b": 11.34, "c": 7.709}, "sites": [["Ba", "8f", 0, 0.1609, 0.0619], ["Fe", "8f", 0, 0.0508, 0.6353], ["N", "8e", 0.25, 0.4002, 0.25], ["N", "8f", 0, 0.1092, 0.4111]], "relaxed_in": "r²SCAN", "starting_structure": "a calculated one, made by putting other elements into a structure from the Materials Project or the Crystallography Open Database and relaxing it with the learned potential PET-OMat", "slab": {"atoms": 48, "thickness_A": 17.0, "surface_cell": {"a": 5.78, "b": 7.71, "gamma": 90.0}}}, "ground_state": {"method": "r²SCAN", "program": "dft", "energy_above_hull_meV_per_atom": 0, "magnetic_order": "antiferromagnetic"}, "notes_on_the_results": {"notes": ["The slab has no gap. That may be because its faces have states of their own, but also because its d or f electrons have filled other orbitals than in the crystal, so all its values are doubtful.", "HSE06 was run on a mesh that is coarse for a slab with no gap, so its band edges are less sure.", "HSE06 changes the step in potential across the face by 0.4 eV, far more than usual, so its band edges are less sure.", "Another cut of this face gives 0.54 J/m².", "The remaining notes are on the crystal's structure and ground state.", "Learned potentials relaxed some other structures of this formula and put them higher, and DFT didn't calculate them, so one may still be lower.", "In its magnetic order, a distortion shifts atoms by up to 0.06 Å, which is averaged out in the structure that is given.", "Without a U, the gap in r²SCAN of a compound with moments on an open d shell can be several times too narrow."]}, "run_times": {"this_property": ["The learned potential PET-OMat, first guess at the structure, which DFT may not use (16 atoms): 10 s on 4 vCPUs (AMD EPYC).", "The learned potential PET-OMat, screening and relaxations of candidate slabs, 3 runs (at most 96 atoms): from 1.7 min (1 face) to 5.3 min (13 faces) on 16 vCPUs, summing to 9.5 min.", "r²SCAN relaxation in a fixed cell, 11 runs (spin-polarised, cell with vacuum): from 68 s (48 atoms, 12 k-points, 7 steps) to 6.5 min (48 atoms, 35 k-points, 7 steps) on 16 vCPUs, summing to 33 min.", "r²SCAN single point, 19 runs (spin-polarised): from 22 s (32 atoms, 9 k-points, cell with vacuum) to 4.4 min (16 atoms, 960 k-points) on 16 vCPUs, summing to 30 min.", "HSE06 single point with band energies (16 atoms, 36 k-points, bands at 8 k-points, spin-polarised): 1.8 min on 16 vCPUs (Intel Xeon).", "r²SCAN single point with band energies (16 atoms, 36 k-points, bands at 1 k-point, spin-polarised): 42 s on 4 vCPUs (Intel Xeon).", "r²SCAN single point with band energies, 5 runs (spin-polarised): from 8 s (16 atoms, 90 k-points, bands at 1 k-point) to 8.6 min (96 atoms, 12 k-points, bands at 17 k-points, cell with vacuum) on 16 vCPUs, summing to 17 min.", "HSE06 single point, 5 runs (spin-polarised, cell with vacuum): from 4.5 min (32 atoms, 9 k-points) to 27 min (64 atoms, 6 k-points) on 16 vCPUs (Intel Xeon), summing to 53 min.", "Together these used 39 vCPU-hours.", "These runs were for 5 cuts of its faces together."]}}